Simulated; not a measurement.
{"formula": "C6H10N3O6PZn", "space_group": "P-1", "property": "refractive index and optical absorption", "method": {"name": "r²SCAN+rVV10 by independent particles, moved to HSE06's gap, without excitons, local fields, phonons or spin–orbit coupling", "program": "dft", "known_error": "In our tests on 54 crystals with direct gaps over 1.2 eV, it missed the refractive index measured below the gap by 3% on average, while Abbe numbers were about a quarter too high, and absorption near the edge was often only half the measured."}, "notes": ["Local fields would lower the index and the absorption most for light polarised perpendicular to its chains.", "Coordinates of k are in the reciprocal axes of the conventional cell.", "The remaining notes are on the crystal's structure and ground state.", "The gap in r²SCAN+rVV10 is typically 20 to 30% too narrow, by our tests."], "structure": {"cell": {"a": 5.157, "b": 9.451, "c": 10.668, "alpha": 86.48, "beta": 84.1, "gamma": 76.11}, "sites": [["Zn", "2i", 0.2008, 0.1877, 0.4551], ["C", "2i", 0.0746, 0.529, 0.6587], ["C", "2i", 0.1852, 0.5198, 0.1765], ["C", "2i", 0.3078, 0.3902, 0.2328], ["C", "2i", 0.4253, 0.8554, 0.8476], ["C", "2i", 0.4228, 0.7069, 0.7975], ["C", "2i", 0.49, 0.1615, 0.0181], ["P", "2i", 0.2845, 0.8625, 0.3942], ["O", "2i", 0.0672, 0.7766, 0.4042], ["O", "2i", 0.1609, 0.024, 0.3609], ["O", "2i", 0.25, 0.1683, 1.002], ["O", "2i", 0.3263, 0.8284, 0.0676], ["O", "2i", 0.4313, 0.8432, 0.5127], ["O", "2i", 0.499, 0.8021, 0.2814], ["N", "2i", 0.0554, 0.4328, 0.7542], ["N", "2i", 0.1409, 0.3609, 0.3361], ["N", "2i", 0.1484, 0.9491, 0.8473], ["H", "2i", 0.0119, 0.9027, 0.9042], ["H", "2i", 0.0801, 0.9625, 0.7579], ["H", "2i", 0.1413, 0.0498, 0.8813], ["H", "2i", 0.1884, 0.334, 0.7608], ["H", "2i", 0.2426, 0.5173, 0.5878], ["H", "2i", 0.2493, 0.5841, 0.0979], ["H", "2i", 0.3029, 0.6517, 0.8656], ["H", "2i", 0.3209, 0.7296, 0.711], ["H", "2i", 0.4231, 0.8127, 0.1944], ["H", "2i", 0.4421, 0.0911, 0.214]], "relaxed_in": "r²SCAN+rVV10", "starting_structure": "a measured one from the Crystallography Open Database"}, "values": {"refractive_index_at_long_wavelengths": 1.64, "electronic_permittivity": 2.7, "refractive_index_at_589_nm": 1.66, "refractive_index_at_589_nm_by_polarisation": {"at 40° from b": 1.58, "at 49° from c": 1.68, "at 34° from a": 1.72}, "birefringence_at_long_wavelengths": 0.138, "birefringence_at_589_nm": 0.148, "abbe_number": 49, "onset_of_direct_absorption_at_1_per_μm_eV": 6.01, "onset_above_band_gap_eV": 0.01, "onset_of_direct_absorption_at_10_per_μm_eV": 6.03, "direct_absorption_at_589_nm_per_μm": 0, "efficiency_of_an_ideal_solar_cell_0.5_μm_thick_by_direct_absorption_percent": 0.0}, "ground_state": {"method": "r²SCAN+rVV10", "program": "dft", "energy_above_hull_meV_per_atom": 120, "magnetic_order": "none"}, "notes_on_the_results": {"notes": ["Every transition is moved up by 0.96 eV, which makes the least direct gap 6.01 eV, as in HSE06. That is also its band gap, to within 0.02 eV.", "The transition across r²SCAN+rVV10's least direct gap, at the zone-boundary point k = (0, 0.5, 0), is weak: its Kane energy 2|p|²/m is 0.61 eV, as a mean over polarisations. The first transition at that point whose mean Kane energy is 1 eV or more lies 0.42 eV higher. But absorption is strong just above that gap, so the transition across the least direct gap doesn't describe the edge.", "Some polarisation reaches 1 per μm at 6.01 eV, and at 6.13 eV all of them do, a spread of 0.12 eV. The first polarisation lies at 47° from c and the last at 42° from a, 87° apart.", "Up to 13 eV, the mean ε₂, smoothed by 0.1 eV, has peaks of 1.4 at 6.2 eV, 2.0 at 7.1 eV, 2.4 at 7.7 eV and 1.3 at 8.9 eV.", "The onsets share the error of HSE06's gap. In our tests on crystals other than halides to which it gave 4 to 6 eV, HSE06 missed 14 measured band gaps by 0.4 eV on average, nearly always too narrow, and 28 edges of absorption by as much, either way."]}, "run_times": {"this_property": ["HSE06 single point with band energies (54 atoms, 12 k-points, bands at 4 k-points): 26 s on 16 vCPUs (AMD EPYC).", "r²SCAN+rVV10 single point with independent-particle optics (54 atoms, 40 k-points, 20-point k-mesh for the optics, 228 bands, k·p interpolation between the k-points): 40 s on 16 vCPUs (AMD EPYC).", "r²SCAN+rVV10 single point with independent-particle optics (54 atoms, 40 k-points, 1 k-point for the optics, 86 empty bands): 34 s on 16 vCPUs (AMD EPYC).", "Together these used 27 vCPU-minutes."]}}